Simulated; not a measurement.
{"formula": "Y3Si6N11", "space_group": "P4bm", "property": "refractive index and optical absorption", "method": {"name": "r²SCAN by independent particles, moved to HSE06's gap, without excitons, local fields, phonons or spin–orbit coupling", "program": "dft", "known_error": "In our tests on 54 crystals with direct gaps over 1.2 eV, it missed the refractive index measured below the gap by 3% on average, while Abbe numbers were about a quarter too high, and absorption near the edge was often only half the measured."}, "notes": ["The remaining notes are on the crystal's structure and ground state.", "The gap in r²SCAN is typically 20 to 30% too narrow, by our tests."], "values": {"refractive_index_at_long_wavelengths": 2.14, "electronic_permittivity": 4.56, "refractive_index_at_589_nm": 2.19, "refractive_index_at_589_nm_by_polarisation": {"across c": 2.2, "along c": 2.16}, "birefringence_at_long_wavelengths": 0.04, "birefringence_at_589_nm": 0.043, "abbe_number": 32, "onset_of_direct_absorption_at_1_per_μm_eV": 4.74, "onset_above_band_gap_eV": 0.43, "onset_of_direct_absorption_at_10_per_μm_eV": 4.91, "direct_absorption_at_589_nm_per_μm": 0, "efficiency_of_an_ideal_solar_cell_0.5_μm_thick_by_direct_absorption_percent": 0.0}, "structure": {"cell": {"a": 9.9, "c": 4.85}, "sites": [["Y", "2a", 0, 0, 0], ["Y", "4c", 0.1826, 0.6826, 0.0129], ["Si", "4c", 0.3809, 0.8809, 0.07], ["Si", "8d", 0.0798, 0.2083, 0.5579], ["N", "2b", 0.5, 0, 0.1011], ["N", "4c", 0.3477, 0.8477, 0.7218], ["N", "8d", 0.0791, 0.2235, 0.2036], ["N", "8d", 0.0793, 0.8189, 0.6799]], "relaxed_in": "r²SCAN", "starting_structure": "a calculated one from the Materials Project"}, "ground_state": {"method": "r²SCAN", "program": "dft", "energy_above_hull_meV_per_atom": 0, "magnetic_order": "none"}, "notes_on_the_results": {"notes": ["Every transition is moved up by 0.80 eV, which makes the least direct gap 4.33 eV, as in HSE06. The band gap in HSE06 is 4.31 eV, and without phonons nothing is absorbed between the two.", "The transition across r²SCAN's least direct gap, at Z, is forbidden or nearly so: its Kane energy 2|p|²/m is under 0.01 eV. The first transition at that point whose mean Kane energy is 1 eV or more lies 1.02 eV higher.", "Direct absorption that is under 1 per μm, but can still matter in a thick piece, begins at the least direct gap of 4.33 eV.", "Some polarisation reaches 1 per μm at 4.70 eV, and at 4.85 eV all of them do, a spread of 0.15 eV. By axis, it is first reached at 4.85 eV across c and 4.70 eV along c.", "Up to 11 eV, the mean ε₂, smoothed, has a peak of 6.5 at 8.2 eV.", "The onsets share the error of HSE06's gap. In our tests on crystals other than halides to which it gave 4 to 6 eV, HSE06 missed 14 measured band gaps by 0.4 eV on average, nearly always too narrow, and 28 edges of absorption by as much, either way."]}, "run_times": {"this_property": ["HSE06 single point with band energies (40 atoms, 12 k-points, bands at 1 k-point): 54 s on 16 vCPUs (AMD EPYC).", "r²SCAN single point with independent-particle optics, 2 runs (40 atoms, 32 k-points): 31 s (1 k-point for the optics, 95 empty bands) and 12 min (138 empty bands) on 4 vCPUs (AMD EPYC).", "Together these used 65 vCPU-minutes."]}}